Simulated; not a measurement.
{"material": "amorphous ZrO₂ on InAs", "family": "amorphous insulators on silicon, germanium and other cubic channels", "design": {"channel": "InAs", "host": "Zr", "guest": "Zr", "share": 0.1, "nitrogen": 0}, "what": "one periodic stack of amorphous ZrO₂ and InAs(001), with two interfaces", "formula": "In48Zr50As40O112", "method": "A stack is periodic, with two abrupt interfaces on InAs(001), and has no native oxide, interlayer, hydrogen or fixed charge. Both of the channel's faces end in In. The insulator has just enough extra anions to take the electrons of the faces' cut bonds. The insulator was melted and quenched between the faces by the learned potential PET-MAD, with every mass set to 25 u, under restraints that keep the channel whole, its back bonds free of anions, the anions apart and the film unpolarised. Then r²SCAN relaxed it for up to about eight steps at one k-point, with the channel's inner planes held, and lined up the two sides by the potentials at their atoms. The insulator's edges are medians over 6 cells of the glass alone, which PET-MAD quenched and r²SCAN relaxed. They are from PBE0 with 1/ε∞ of exact exchange, in one snapshot of PET-MAD's zero-point and 300 K vibrations. The channel's edges are HSE06's at r²SCAN's lattice, with the valence edge raised as spin–orbit coupling raises r²SCAN's. The code is our DFT code, but for the channel's lattice and spin–orbit shift and the glass's ε∞, which are VASP's.", "check_against_measurements": {"summary": "This method failed its check, against internal photoemission from one group on 12 channels and photoemission from seven groups on silicon. Between channels, a change in the insulator's conduction edge over the channel's valence edge was 0.68 eV off (root mean square), where 0.5 was allowed and predicting no change gives 0.70. A change of insulator was 0.69 eV off for electrons, against 0.64, and 0.87 for holes, against 0.92. Without silica, both were about twice as far off as predicting no change. Against internal photoemission, the conduction edges of insulators other than silica lay 0.5 eV too low on silicon, on average, and 0.5 eV too high on germanium. Barriers for holes were 0.7 eV too high on average, and Al₂O₃'s and HfO₂'s on silicon 0.9 to 2.3 eV too high. Nine of the alloy channels weren't compared, SiGe among them. The channel's gap, which the barrier for electrons subtracts, is unchecked, as are the density, the permittivity and the bonds.", "properties": {}}, "caveats": ["The potential feels no long-range field, and it sets where the ions near the interface end up, and so the interface's dipole. Melting eight pairs again in r²SCAN moved their mean barriers by up to 0.7 eV, and the standard errors leave that out.", "A stack has a gap if r²SCAN gives it over 0.3 eV at its one k-point. The others are averaged in, and the mean is unsound if they are the majority.", "By our own rule, a cell is partly crystallised if its cations' strongest Bragg peak is over half a perfect crystal's. Glassy ones have 0.15 to 0.4 of it, and some lie between.", "The hybrid's gaps of these glasses can miss those of real films by about 2 eV either way. Silica's is 9.9 eV against a measured 8.9 (Afanas'ev and Stesmans, 2000)."], "this_stack": {"electron_barrier_ev": 2.916, "hole_barrier_ev": 2.296, "r2scan_gap_at_one_k_point_ev": 1.278}, "mean_of_all_stacks": {"electron_barrier_ev": 2.858, "hole_barrier_ev": 2.354, "percent_with_a_gap": 100.0}, "partly_crystallised": false, "strongest_bragg_peak_of_the_cations": 0.257, "mean_atom_of_the_channel_faces": {"bonds_to_insulator_anions": 2.375, "bonds_to_insulator_cations": 0.312, "bonds_along_the_face": 0.0, "share_with_under_four_bonds": 0.062}, "largest_force_left_ev_angstrom": 0.071, "quench_ps": 13.8, "structure_from_learned_potential": {"lattice_angstrom": [[12.219, 0.0, 0.0], [0.0, 12.219, 0.0], [0.0, 0.0, 32.984]], "sites_fractional": [["In", 0.0074, 0.0064, 0.4545], ["In", 0.2543, 0.2497, 0.4496], ["In", 0.0201, 0.5272, 0.4705], ["In", 0.232, 0.7394, 0.454], ["In", 0.5232, 0.0154, 0.4607], ["In", 0.73, 0.2261, 0.4733], ["In", 0.5115, 0.5408, 0.4782], ["In", 0.7739, 0.7867, 0.4604], ["As", 0.1225, 0.393, 0.4178], ["As", 0.3941, 0.1284, 0.4128], ["As", 0.1226, 0.8748, 0.4102], ["As", 0.387, 0.6277, 0.4183], ["As", 0.6249, 0.385, 0.4261], ["As", 0.8704, 0.1395, 0.4174], ["As", 0.6285, 0.8794, 0.4136], ["As", 0.8766, 0.627, 0.4226], ["In", 0.0019, 0.2571, 0.3717], ["In", 0.2565, 0.0044, 0.3693], ["In", 0.9948, 0.7448, 0.3689], ["In", 0.2572, 0.5069, 0.3708], ["In", 0.5166, 0.2669, 0.3708], ["In", 0.7559, 0.0083, 0.3699], ["In", 0.5019, 0.7519, 0.3696], ["In", 0.7468, 0.4942, 0.3736], ["As", 0.125, 0.125, 0.3241], ["As", 0.375, 0.375, 0.3241], ["As", 0.125, 0.625, 0.3241], ["As", 0.375, 0.875, 0.3241], ["As", 0.625, 0.125, 0.3241], ["As", 0.875, 0.375, 0.3241], ["As", 0.625, 0.625, 0.3241], ["As", 0.875, 0.875, 0.3241], ["In", 0.0, 0.0, 0.2778], ["In", 0.25, 0.25, 0.2778], ["In", 0.0, 0.5, 0.2778], ["In", 0.25, 0.75, 0.2778], ["In", 0.5, 0.0, 0.2778], ["In", 0.75, 0.25, 0.2778], ["In", 0.5, 0.5, 0.2778], ["In", 0.75, 0.75, 0.2778], ["As", 0.125, 0.375, 0.2315], ["As", 0.375, 0.125, 0.2315], ["As", 0.125, 0.875, 0.2315], ["As", 0.375, 0.625, 0.2315], ["As", 0.625, 0.375, 0.2315], ["As", 0.875, 0.125, 0.2315], ["As", 0.625, 0.875, 0.2315], ["As", 0.875, 0.625, 0.2315], ["In", 0.0, 0.25, 0.1852], ["In", 0.25, 0.0, 0.1852], ["In", 0.0, 0.75, 0.1852], ["In", 0.25, 0.5, 0.1852], ["In", 0.5, 0.25, 0.1852], ["In", 0.75, 0.0, 0.1852], ["In", 0.5, 0.75, 0.1852], ["In", 0.75, 0.5, 0.1852], ["As", 0.125, 0.125, 0.1389], ["As", 0.375, 0.375, 0.1389], ["As", 0.125, 0.625, 0.1389], ["As", 0.375, 0.875, 0.1389], ["As", 0.625, 0.125, 0.1389], ["As", 0.875, 0.375, 0.1389], ["As", 0.625, 0.625, 0.1389], ["As", 0.875, 0.875, 0.1389], ["In", 0.9959, 0.0042, 0.0899], ["In", 0.2449, 0.2511, 0.0918], ["In", 0.9966, 0.5029, 0.094], ["In", 0.2474, 0.7601, 0.0923], ["In", 0.4974, 0.0042, 0.0924], ["In", 0.7449, 0.2537, 0.0911], ["In", 0.4954, 0.5064, 0.0956], ["In", 0.7482, 0.7599, 0.0907], ["As", 0.1189, 0.3818, 0.0454], ["As", 0.376, 0.1343, 0.0451], ["As", 0.1431, 0.9025, 0.0427], ["As", 0.3877, 0.6413, 0.0502], ["As", 0.6153, 0.3875, 0.049], ["As", 0.8647, 0.1289, 0.0411], ["As", 0.6199, 0.8849, 0.0427], ["As", 0.8845, 0.635, 0.0458], ["In", 0.9702, 0.2824, 0.0001], ["In", 0.3072, 0.9979, 0.9886], ["In", 0.0594, 0.7272, 0.0132], ["In", 0.2559, 0.5162, 0.0094], ["In", 0.4752, 0.2842, 0.9997], ["In", 0.6968, 0.0462, 0.9963], ["In", 0.5178, 0.7414, 0.9946], ["In", 0.7388, 0.515, 0.0056], ["O", 0.8665, 0.9237, 0.4779], ["O", 0.1479, 0.8951, 0.8186], ["O", 0.2589, 0.0741, 0.652], ["O", 0.6044, 0.1494, 0.7185], ["O", 0.6778, 0.5822, 0.5951], ["O", 0.1764, 0.0907, 0.5784], ["O", 0.5351, 0.0392, 0.7821], ["O", 0.3217, 0.294, 0.6135], ["O", 0.7949, 0.6891, 0.7951], ["O", 0.9397, 0.1194, 0.608], ["O", 0.1645, 0.6115, 0.4877], ["Zr", 0.8646, 0.5812, 0.8433], ["Zr", 0.8857, 0.2509, 0.5734], ["O", 0.7565, 0.6769, 0.8779], ["O", 0.8505, 0.4807, 0.7246], ["Zr", 0.3532, 0.1467, 0.9107], ["Zr", 0.5125, 0.6264, 0.696], ["Zr", 0.373, 0.6976, 0.6175], ["Zr", 0.5357, 0.2834, 0.7302], ["Zr", 0.1249, 0.1579, 0.5231], ["Zr", 0.4275, 0.9314, 0.7548], ["O", 0.6457, 0.7429, 0.6855], ["Zr", 0.9686, 0.5986, 0.7324], ["Zr", 0.6772, 0.0121, 0.739], ["O", 0.5057, 0.7053, 0.5091], ["Zr", 0.3565, 0.0653, 0.6015], ["O", 0.2806, 0.8477, 0.7455], ["Zr", 0.2994, 0.723, 0.9339], ["O", 0.0088, 0.5317, 0.5337], ["Zr", 0.9356, 0.1559, 0.7278], ["Zr", 0.089, 0.4011, 0.7811], ["O", 0.2343, 0.3377, 0.7588], ["O", 0.4416, 0.6307, 0.9416], ["O", 0.0022, 0.9547, 0.765], ["O", 0.3788, 0.5028, 0.7832], ["O", 0.0166, 0.6767, 0.842], ["O", 0.236, 0.1013, 0.9456], ["Zr", 0.8223, 0.3873, 0.7736], ["O", 0.1749, 0.4496, 0.8293], ["O", 0.4403, 0.5624, 0.6388], ["Zr", 0.2979, 0.4783, 0.7269], ["O", 0.9039, 0.6625, 0.6105], ["O", 0.0038, 0.7438, 0.76], ["O", 0.9539, 0.0402, 0.6801], ["O", 0.372, 0.0059, 0.8732], ["O", 0.1263, 0.1378, 0.4619], ["O", 0.8562, 0.2706, 0.6976], ["Zr", 0.3051, 0.8631, 0.8445], ["O", 0.4511, 0.0502, 0.9476], ["O", 0.0891, 0.9171, 0.6144], ["O", 0.457, 0.1699, 0.5661], ["O", 0.2715, 0.2386, 0.5145], ["O", 0.3213, 0.0544, 0.7291], ["Zr", 0.5188, 0.9325, 0.9094], ["O", 0.3962, 0.8108, 0.8928], ["O", 0.9895, 0.2679, 0.9385], ["O", 0.3234, 0.6383, 0.716], ["O", 0.0084, 0.2581, 0.5321], ["O", 0.1236, 0.9046, 0.7028], ["Zr", 0.3987, 0.8177, 0.5318], ["O", 0.1918, 0.7658, 0.8889], ["O", 0.867, 0.8835, 0.8408], ["O", 0.9298, 0.4861, 0.8857], ["O", 0.6643, 0.8646, 0.7823], ["O", 0.4587, 0.4638, 0.7086], ["O", 0.2332, 0.4326, 0.5656], ["O", 0.3187, 0.2198, 0.8518], ["O", 0.9646, 0.2896, 0.7747], ["O", 0.1173, 0.5095, 0.7349], ["Zr", 0.663, 0.4261, 0.5633], ["O", 0.1788, 0.6526, 0.9783], ["Zr", 0.2163, 0.7598, 0.6993], ["Zr", 0.3373, 0.3642, 0.8185], ["O", 0.7017, 0.0234, 0.5826], ["Zr", 0.1725, 0.9803, 0.7593], ["Zr", 0.9386, 0.5047, 0.5911], ["O", 0.72, 0.8091, 0.5218], ["O", 0.7729, 0.4549, 0.8229], ["O", 0.8305, 0.4112, 0.5577], ["O", 0.8886, 0.9185, 0.5736], ["O", 0.4157, 0.4294, 0.5078], ["O", 0.6566, 0.6336, 0.9746], ["Zr", 0.9569, 0.8589, 0.7124], ["O", 0.6677, 0.0313, 0.9336], ["O", 0.5445, 0.9212, 0.7124], ["O", 0.0662, 0.9967, 0.5172], ["O", 0.3644, 0.4165, 0.9782], ["O", 0.6248, 0.201, 0.9832], ["Zr", 0.3734, 0.3338, 0.5512], ["O", 0.7173, 0.2621, 0.5944], ["O", 0.1304, 0.2363, 0.6585], ["O", 0.6421, 0.0866, 0.498], ["Zr", 0.9983, 0.8307, 0.813], ["O", 0.4075, 0.4363, 0.8625], ["O", 0.7085, 0.9839, 0.6665], ["Zr", 0.8739, 0.3609, 0.9191], ["Zr", 0.1736, 0.6143, 0.8599], ["O", 0.4587, 0.2765, 0.9319], ["O", 0.2642, 0.5624, 0.9066], ["O", 0.286, 0.68, 0.8252], ["Zr", 0.7151, 0.7452, 0.7447], ["O", 0.8472, 0.4096, 0.9762], ["Zr", 0.794, 0.9697, 0.532], ["Zr", 0.1512, 0.903, 0.5557], ["O", 0.5475, 0.6567, 0.852], ["O", 0.8079, 0.1043, 0.7563], ["O", 0.4445, 0.7699, 0.6667], ["O", 0.3542, 0.8365, 0.9754], ["O", 0.5529, 0.6669, 0.7551], ["Zr", 0.4375, 0.1153, 0.823], ["O", 0.6415, 0.5478, 0.5212], ["O", 0.3907, 0.2712, 0.6951], ["O", 0.3114, 0.9174, 0.5766], ["Zr", 0.4492, 0.6512, 0.8065], ["O", 0.6357, 0.3012, 0.5221], ["Zr", 0.6298, 0.7034, 0.5555], ["Zr", 0.44, 0.3891, 0.6475], ["Zr", 0.62, 0.188, 0.9212], ["Zr", 0.6117, 0.6446, 0.9125], ["O", 0.5076, 0.393, 0.5886], ["Zr", 0.4229, 0.4651, 0.9218], ["O", 0.0599, 0.6985, 0.687], ["O", 0.5898, 0.3337, 0.6681], ["O", 0.8279, 0.4824, 0.6403], ["O", 0.3173, 0.0045, 0.8011], ["O", 0.8153, 0.1487, 0.5302], ["O", 0.8006, 0.8875, 0.7288], ["O", 0.2245, 0.7482, 0.639], ["O", 0.9143, 0.8448, 0.6515], ["Zr", 0.0403, 0.7502, 0.6243], ["O", 0.2625, 0.4429, 0.6667], ["O", 0.4295, 0.8203, 0.8037], ["Zr", 0.169, 0.5882, 0.5502], ["O", 0.959, 0.5112, 0.7892], ["O", 0.6564, 0.5453, 0.6808], ["O", 0.6939, 0.7901, 0.6125], ["O", 0.8484, 0.6902, 0.7048], ["O", 0.6789, 0.3632, 0.7438], ["Zr", 0.2545, 0.1811, 0.7014], ["Zr", 0.7453, 0.3926, 0.6816], ["O", 0.6147, 0.9124, 0.8625], ["Zr", 0.582, 0.882, 0.6499], ["O", 0.4948, 0.7771, 0.585], ["O", 0.4802, 0.9971, 0.627], ["O", 0.5828, 0.485, 0.9169], ["O", 0.0998, 0.5539, 0.6091], ["O", 0.4512, 0.2624, 0.7871], ["Zr", 0.7208, 0.8159, 0.8381], ["Zr", 0.7554, 0.6547, 0.646], ["O", 0.1174, 0.1319, 0.736], ["O", 0.7477, 0.2706, 0.9023], ["O", 0.005, 0.3559, 0.6061], ["O", 0.5291, 0.1368, 0.8729], ["Zr", 0.8382, 0.9822, 0.6281], ["O", 0.4586, 0.9494, 0.5107], ["O", 0.58, 0.8017, 0.9379], ["Zr", 0.0892, 0.0767, 0.6363], ["Zr", 0.6262, 0.16, 0.5593], ["Zr", 0.1696, 0.3797, 0.6222], ["O", 0.2457, 0.8336, 0.5071], ["O", 0.3127, 0.6677, 0.5611], ["O", 0.0962, 0.7459, 0.5651]]}, "structure_after_r2scan": {"lattice_angstrom": [[12.219, 0.0, 0.0], [0.0, 12.219, 0.0], [0.0, 0.0, 32.984]], "sites_fractional": [["In", 0.0013, 0.9882, 0.4545], ["In", 0.2473, 0.2351, 0.4508], ["In", 0.0134, 0.5086, 0.4704], ["In", 0.2241, 0.7205, 0.4545], ["In", 0.5157, 0.9998, 0.4602], ["In", 0.726, 0.2039, 0.4753], ["In", 0.5084, 0.5165, 0.4786], ["In", 0.765, 0.7712, 0.4592], ["As", 0.1202, 0.3807, 0.4177], ["As", 0.3912, 0.1212, 0.4132], ["As", 0.1223, 0.8627, 0.4104], ["As", 0.385, 0.6164, 0.4196], ["As", 0.6265, 0.373, 0.427], ["As", 0.8676, 0.1285, 0.4189], ["As", 0.6248, 0.8699, 0.4123], ["As", 0.8746, 0.6162, 0.4222], ["In", 0.9958, 0.2496, 0.3721], ["In", 0.2518, 0.9992, 0.3701], ["In", 0.9902, 0.7396, 0.3691], ["In", 0.2532, 0.5018, 0.3714], ["In", 0.5126, 0.2626, 0.3717], ["In", 0.7515, 0.0031, 0.3703], ["In", 0.4943, 0.7442, 0.3698], ["In", 0.7419, 0.4889, 0.3739], ["As", 0.125, 0.125, 0.3241], ["As", 0.375, 0.375, 0.3241], ["As", 0.125, 0.625, 0.3241], ["As", 0.375, 0.875, 0.3241], ["As", 0.625, 0.125, 0.3241], ["As", 0.875, 0.375, 0.3241], ["As", 0.625, 0.625, 0.3241], ["As", 0.875, 0.875, 0.3241], ["In", 0.0, 0.0, 0.2778], ["In", 0.25, 0.25, 0.2778], ["In", 0.0, 0.5, 0.2778], ["In", 0.25, 0.75, 0.2778], ["In", 0.5, 0.0, 0.2778], ["In", 0.75, 0.25, 0.2778], ["In", 0.5, 0.5, 0.2778], ["In", 0.75, 0.75, 0.2778], ["As", 0.125, 0.375, 0.2315], ["As", 0.375, 0.125, 0.2315], ["As", 0.125, 0.875, 0.2315], ["As", 0.375, 0.625, 0.2315], ["As", 0.625, 0.375, 0.2315], ["As", 0.875, 0.125, 0.2315], ["As", 0.625, 0.875, 0.2315], ["As", 0.875, 0.625, 0.2315], ["In", 0.0, 0.25, 0.1852], ["In", 0.25, 0.0, 0.1852], ["In", 0.0, 0.75, 0.1852], ["In", 0.25, 0.5, 0.1852], ["In", 0.5, 0.25, 0.1852], ["In", 0.75, 0.0, 0.1852], ["In", 0.5, 0.75, 0.1852], ["In", 0.75, 0.5, 0.1852], ["As", 0.125, 0.125, 0.1389], ["As", 0.375, 0.375, 0.1389], ["As", 0.125, 0.625, 0.1389], ["As", 0.375, 0.875, 0.1389], ["As", 0.625, 0.125, 0.1389], ["As", 0.875, 0.375, 0.1389], ["As", 0.625, 0.625, 0.1389], ["As", 0.875, 0.875, 0.1389], ["In", 0.9982, 0.001, 0.0897], ["In", 0.2475, 0.2478, 0.0919], ["In", 0.9983, 0.5008, 0.0937], ["In", 0.2501, 0.7562, 0.0919], ["In", 0.499, 0.0015, 0.0918], ["In", 0.748, 0.2488, 0.0909], ["In", 0.4997, 0.5013, 0.0948], ["In", 0.7498, 0.7563, 0.0907], ["As", 0.117, 0.3739, 0.0457], ["As", 0.3714, 0.1236, 0.0448], ["As", 0.1427, 0.8942, 0.0419], ["As", 0.3857, 0.632, 0.0497], ["As", 0.6134, 0.3747, 0.0485], ["As", 0.8617, 0.1184, 0.0409], ["As", 0.6162, 0.8737, 0.0426], ["As", 0.8826, 0.6293, 0.0451], ["In", 0.9695, 0.2709, 0.0011], ["In", 0.3068, 0.9798, 0.9885], ["In", 0.0571, 0.7195, 0.0117], ["In", 0.255, 0.5044, 0.0092], ["In", 0.4722, 0.269, 0.9989], ["In", 0.692, 0.0317, 0.9956], ["In", 0.5142, 0.7269, 0.9935], ["In", 0.7409, 0.5009, 0.0068], ["O", 0.8597, 0.9059, 0.4774], ["O", 0.1422, 0.8651, 0.8178], ["O", 0.25, 0.0436, 0.6526], ["O", 0.5988, 0.1189, 0.7185], ["O", 0.6662, 0.5559, 0.596], ["O", 0.1677, 0.0652, 0.5788], ["O", 0.5291, 0.0102, 0.782], ["O", 0.3155, 0.2603, 0.6126], ["O", 0.7785, 0.6504, 0.7945], ["O", 0.9312, 0.0917, 0.6086], ["O", 0.1575, 0.5913, 0.4877], ["Zr", 0.8609, 0.5532, 0.8429], ["Zr", 0.8799, 0.224, 0.5742], ["O", 0.7552, 0.6452, 0.8794], ["O", 0.8476, 0.4478, 0.7234], ["Zr", 0.3489, 0.1253, 0.9102], ["Zr", 0.5059, 0.5948, 0.6955], ["Zr", 0.3675, 0.6676, 0.6172], ["Zr", 0.5308, 0.2534, 0.7298], ["Zr", 0.119, 0.1336, 0.523], ["Zr", 0.4217, 0.9027, 0.7546], ["O", 0.6373, 0.7129, 0.6849], ["Zr", 0.9631, 0.5678, 0.7317], ["Zr", 0.6714, 0.9811, 0.7379], ["O", 0.4994, 0.6783, 0.5109], ["Zr", 0.3493, 0.0431, 0.602], ["O", 0.2761, 0.8173, 0.7454], ["Zr", 0.2966, 0.7023, 0.9334], ["O", 0.0038, 0.5062, 0.5335], ["Zr", 0.9298, 0.1258, 0.7271], ["Zr", 0.0839, 0.3713, 0.7815], ["O", 0.2304, 0.3087, 0.7598], ["O", 0.4386, 0.61, 0.9411], ["O", 0.9952, 0.9241, 0.765], ["O", 0.3743, 0.4762, 0.782], ["O", 0.0135, 0.6483, 0.8415], ["O", 0.2329, 0.0832, 0.946], ["Zr", 0.8172, 0.3579, 0.7737], ["O", 0.1719, 0.4229, 0.8294], ["O", 0.433, 0.5313, 0.6384], ["Zr", 0.291, 0.449, 0.7266], ["O", 0.8974, 0.6331, 0.6102], ["O", 0.9892, 0.7127, 0.7604], ["O", 0.9477, 0.0085, 0.6797], ["O", 0.3667, 0.983, 0.8732], ["O", 0.1218, 0.1196, 0.4618], ["O", 0.8499, 0.2382, 0.6958], ["Zr", 0.2993, 0.8357, 0.844], ["O", 0.4483, 0.0303, 0.9475], ["O", 0.0814, 0.8886, 0.6147], ["O", 0.4519, 0.1425, 0.5653], ["O", 0.2657, 0.2142, 0.515], ["O", 0.314, 0.0252, 0.7295], ["Zr", 0.5152, 0.9124, 0.9081], ["O", 0.3933, 0.7884, 0.8921], ["O", 0.9875, 0.2493, 0.9399], ["O", 0.3157, 0.6077, 0.7151], ["O", 0.9999, 0.2309, 0.5318], ["O", 0.1171, 0.8734, 0.7037], ["Zr", 0.3917, 0.7935, 0.5321], ["O", 0.1888, 0.7407, 0.8883], ["O", 0.8529, 0.8407, 0.8395], ["O", 0.9307, 0.4611, 0.8854], ["O", 0.6536, 0.8315, 0.7809], ["O", 0.4519, 0.4324, 0.708], ["O", 0.2306, 0.407, 0.5661], ["O", 0.3165, 0.1983, 0.852], ["O", 0.9589, 0.2602, 0.7733], ["O", 0.1128, 0.4792, 0.7354], ["Zr", 0.659, 0.4012, 0.5646], ["O", 0.1767, 0.6404, 0.9787], ["Zr", 0.2123, 0.7312, 0.6987], ["Zr", 0.3346, 0.3408, 0.8181], ["O", 0.6942, 0.9973, 0.5828], ["Zr", 0.1664, 0.9498, 0.7591], ["Zr", 0.9336, 0.4765, 0.5906], ["O", 0.7129, 0.785, 0.5211], ["O", 0.7726, 0.4216, 0.8245], ["O", 0.8258, 0.3844, 0.5571], ["O", 0.8813, 0.892, 0.573], ["O", 0.409, 0.4045, 0.5067], ["O", 0.6556, 0.616, 0.975], ["Zr", 0.9499, 0.8279, 0.7121], ["O", 0.6635, 0.0137, 0.9332], ["O", 0.5361, 0.8921, 0.7115], ["O", 0.061, 0.9732, 0.5167], ["O", 0.363, 0.4017, 0.9789], ["O", 0.6195, 0.1848, 0.9825], ["Zr", 0.3695, 0.3085, 0.5505], ["O", 0.7117, 0.2379, 0.5951], ["O", 0.1236, 0.2069, 0.6588], ["O", 0.6346, 0.0636, 0.4987], ["Zr", 0.9896, 0.8025, 0.8127], ["O", 0.4044, 0.4237, 0.8607], ["O", 0.7014, 0.9522, 0.6664], ["Zr", 0.8716, 0.3403, 0.9197], ["Zr", 0.1689, 0.5866, 0.8603], ["O", 0.4525, 0.2582, 0.931], ["O", 0.2584, 0.5389, 0.9083], ["O", 0.2842, 0.6503, 0.8262], ["Zr", 0.7084, 0.7124, 0.7436], ["O", 0.8469, 0.3941, 0.9767], ["Zr", 0.786, 0.9445, 0.5319], ["Zr", 0.144, 0.8784, 0.5558], ["O", 0.5552, 0.646, 0.8502], ["O", 0.802, 0.0734, 0.7552], ["O", 0.4365, 0.7393, 0.6668], ["O", 0.3524, 0.8178, 0.9747], ["O", 0.544, 0.6349, 0.7546], ["Zr", 0.4323, 0.0884, 0.8226], ["O", 0.6376, 0.5227, 0.5221], ["O", 0.3862, 0.238, 0.6945], ["O", 0.3043, 0.8957, 0.5761], ["Zr", 0.4468, 0.6231, 0.8069], ["O", 0.6298, 0.2773, 0.5225], ["Zr", 0.6238, 0.678, 0.5555], ["Zr", 0.434, 0.3573, 0.6473], ["Zr", 0.615, 0.1689, 0.9203], ["Zr", 0.6123, 0.6223, 0.9138], ["O", 0.5023, 0.3635, 0.5886], ["Zr", 0.4177, 0.445, 0.9211], ["O", 0.0543, 0.6702, 0.6873], ["O", 0.5837, 0.3038, 0.6681], ["O", 0.8188, 0.4518, 0.6385], ["O", 0.3125, 0.9755, 0.8014], ["O", 0.8067, 0.1237, 0.5311], ["O", 0.7941, 0.8554, 0.7288], ["O", 0.2185, 0.7181, 0.6384], ["O", 0.9066, 0.814, 0.6513], ["Zr", 0.0342, 0.721, 0.6239], ["O", 0.2563, 0.4089, 0.6668], ["O", 0.4234, 0.7906, 0.8032], ["Zr", 0.1638, 0.5624, 0.55], ["O", 0.9536, 0.4809, 0.7887], ["O", 0.652, 0.5158, 0.6819], ["O", 0.6882, 0.763, 0.6123], ["O", 0.8416, 0.6579, 0.7039], ["O", 0.6747, 0.332, 0.7437], ["Zr", 0.2472, 0.1519, 0.7014], ["Zr", 0.7405, 0.3617, 0.6809], ["O", 0.61, 0.8902, 0.8614], ["Zr", 0.5723, 0.853, 0.6492], ["O", 0.4879, 0.7528, 0.5857], ["O", 0.472, 0.9714, 0.627], ["O", 0.5784, 0.4638, 0.917], ["O", 0.0939, 0.5267, 0.6087], ["O", 0.4468, 0.2352, 0.7869], ["Zr", 0.7019, 0.7789, 0.837], ["Zr", 0.7489, 0.6262, 0.6458], ["O", 0.1103, 0.1017, 0.736], ["O", 0.7452, 0.2492, 0.9032], ["O", 0.9999, 0.3275, 0.606], ["O", 0.5242, 0.1129, 0.8726], ["Zr", 0.8312, 0.9522, 0.628], ["O", 0.4498, 0.9199, 0.507], ["O", 0.5778, 0.7821, 0.9371], ["Zr", 0.0814, 0.0484, 0.6361], ["Zr", 0.6202, 0.1349, 0.5599], ["Zr", 0.1646, 0.3492, 0.6217], ["O", 0.238, 0.8093, 0.508], ["O", 0.3066, 0.642, 0.5608], ["O", 0.0902, 0.7194, 0.5651]]}, "definitions": "The barrier for holes is the channel's valence edge less the insulator's, and that for electrons is the insulator's conduction edge less the channel's. By our own rule, the glass's valence edge passes over one filled level for every 20 anions, which in oxides usually puts it 0.2 to 0.7 eV under the highest, and with nitrogen can put it further. Its conduction edge passes over up to as many empty levels that are spread over fewer than ten atoms.", "run_times": ["r²SCAN and HSE06 on the channel's crystal in our DFT code (8 atoms): 52 s on 16 vCPUs (AMD EPYC).", "melt, quench and vibrations of the glass with PET-MAD, 6 runs (99 atoms): 888 to 1,535 s each on 4 vCPUs (AMD EPYC, Intel Xeon).", "r²SCAN relaxation of the glass in our DFT code, 6 runs (99 atoms): 70 to 394 s each on 16 vCPUs (AMD EPYC, Intel Xeon).", "levels of the glass in our DFT code, once with HSE06 and twice with dielectric-dependent PBE0, 6 runs (99 atoms): 195 to 486 s each on 16 vCPUs (AMD EPYC, Intel Xeon).", "melt and quench of the insulator on the channel with PET-MAD, 10 runs (250 atoms): 930 to 10,585 s each on 16 vCPUs (AMD EPYC, Intel Xeon).", "r²SCAN relaxation of the stack in our DFT code, 10 runs (250 atoms): 260 to 533 s each on 16 vCPUs (AMD EPYC, Intel Xeon)."]}